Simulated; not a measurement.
{"series": "Wet etching by HF, with 3 further water molecules: M(OH)₂(H₂O)–OSi(OH)₃", "what_changes": "the element M", "about": "These values are gathered from the members' own records, and the series may have further members that aren't given here. A pair of members is compared in the methods that have both. The methods disagree on it if two put it in opposite orders, each by more than any stated margin, and it's otherwise too close to tell if one is within that margin. Signs are counted likewise. A percentage is null where the mean size is within the margin. Agreement between methods doesn't show that they're right.", "quantities": [{"quantity": "the free-energy barrier at 25 °C, in kJ/mol, as the largest rise from the separate reactants, their complex or an intermediate", "methods_and_checks": ["Each cluster is a free molecule, whose name gives the bond that breaks after a dash, or as atoms 1 and 2 of its SMILES, and one step's rate isn't a film's etch rate. The functionals' values are def2-TZVPD single points by PySCF 2.15.1, in SMD water unless another continuum is named, on B3LYP-D4's structures, which a learned potential proposed, and with B3LYP-D4's vibrations. Any CCSD(T) is Psi4 1.11's DLPNO, with MP2's correction to the basis limit and ωB97M-V's solvation. The separate reactants are the cluster alone, and the etchant with its waters, each at 1 mol/L but for water, which is pure. Every method's barrier is along the path whose top is the lowest found by ωB97M-V, though it may start from a minimum beside that path, and every method's highest free energy is on that same path, which needn't be the lowest by the other methods. These calculations missed their check against measurements. ωB97M-V's barriers are 13 kJ/mol (17%) off on average for molecules in water, and order 49 of 53 clearly different pairs rightly, but its differences are about as far off as the measured ones are large. Against films' etch rates it's 27 kJ/mol (30%) off for Si, Ge and their compounds, and 44 (54%) too low for metals' oxides. It orders only 24 of 35 clear pairs of films rightly, and wrongly makes nitride faster than silica in dilute HF, and Ge slower than Si in H₂O₂.", "A metal starts with at most four neighbours here, fewer than it has in many solids, and so may react far more easily than its film. Its levels include its uptake of water, which is taken to be fast, so they aren't like for like with a nonmetal's. It can take up only the case's own few waters, which it shares with any second metal, so it may still have too few."], "members": [{"member": "Al(OH)₂(H₂O)–OSi(OH)₃", "note": "Binding first.", "ωB97M-V": 45.5, "PBE0-D3(BJ)": 42.9, "r²SCAN-D4": 43.6, "LC-ωPBE-D3(BJ)": 44.0, "CCSD(T)": 49.1, "ωB97M-V in C-PCM": 48.6}, {"member": "Ga(OH)₂(H₂O)–OSi(OH)₃", "note": "Binding first.", "ωB97M-V": 29.9, "PBE0-D3(BJ)": 36.4, "r²SCAN-D4": 30.8, "LC-ωPBE-D3(BJ)": 33.8, "ωB97M-V in C-PCM": 38.1}, {"member": "In(OH)₂(H₂O)–OSi(OH)₃", "note": "Binding first.", "ωB97M-V": 37.1, "PBE0-D3(BJ)": 35.6, "r²SCAN-D4": 32.3, "LC-ωPBE-D3(BJ)": 35.7, "ωB97M-V in C-PCM": 36.0}, {"member": "Sc(OH)₂(H₂O)–OSi(OH)₃", "note": "Binding first.", "ωB97M-V": 54.4, "r²SCAN-D4": 47.4, "LC-ωPBE-D3(BJ)": 51.6, "ωB97M-V in C-PCM": 55.0}, {"member": "Y(OH)₂(H₂O)–OSi(OH)₃", "note": "Binding first.", "ωB97M-V": 36.2, "PBE0-D3(BJ)": 33.0, "LC-ωPBE-D3(BJ)": 32.4, "ωB97M-V in C-PCM": 40.0}]}, {"quantity": "the path's highest free energy above the separate reactants at 25 °C, in kJ/mol", "methods_and_checks": ["Each cluster is a free molecule, whose name gives the bond that breaks after a dash, or as atoms 1 and 2 of its SMILES, and one step's rate isn't a film's etch rate. The functionals' values are def2-TZVPD single points by PySCF 2.15.1, in SMD water unless another continuum is named, on B3LYP-D4's structures, which a learned potential proposed, and with B3LYP-D4's vibrations. Any CCSD(T) is Psi4 1.11's DLPNO, with MP2's correction to the basis limit and ωB97M-V's solvation. The separate reactants are the cluster alone, and the etchant with its waters, each at 1 mol/L but for water, which is pure. Every method's barrier is along the path whose top is the lowest found by ωB97M-V, though it may start from a minimum beside that path, and every method's highest free energy is on that same path, which needn't be the lowest by the other methods. These calculations missed their check against measurements. ωB97M-V's barriers are 13 kJ/mol (17%) off on average for molecules in water, and order 49 of 53 clearly different pairs rightly, but its differences are about as far off as the measured ones are large. Against films' etch rates it's 27 kJ/mol (30%) off for Si, Ge and their compounds, and 44 (54%) too low for metals' oxides. It orders only 24 of 35 clear pairs of films rightly, and wrongly makes nitride faster than silica in dilute HF, and Ge slower than Si in H₂O₂.", "A metal starts with at most four neighbours here, fewer than it has in many solids, and so may react far more easily than its film. Its levels include its uptake of water, which is taken to be fast, so they aren't like for like with a nonmetal's. It can take up only the case's own few waters, which it shares with any second metal, so it may still have too few."], "members": [{"member": "Al(OH)₂(H₂O)–OSi(OH)₃", "ωB97M-V": 13.0, "PBE0-D3(BJ)": 11.3, "r²SCAN-D4": 4.5, "LC-ωPBE-D3(BJ)": 16.5, "CCSD(T)": 20.3, "ωB97M-V in C-PCM": 8.3}, {"member": "Ga(OH)₂(H₂O)–OSi(OH)₃", "ωB97M-V": 14.0, "PBE0-D3(BJ)": 9.6, "r²SCAN-D4": 2.1, "LC-ωPBE-D3(BJ)": 15.5, "ωB97M-V in C-PCM": 18.1}, {"member": "In(OH)₂(H₂O)–OSi(OH)₃", "ωB97M-V": -18.8, "PBE0-D3(BJ)": -9.6, "r²SCAN-D4": -30.5, "LC-ωPBE-D3(BJ)": -13.8, "ωB97M-V in C-PCM": -31.6}, {"member": "Sc(OH)₂(H₂O)–OSi(OH)₃", "ωB97M-V": -38.9, "r²SCAN-D4": -44.5, "LC-ωPBE-D3(BJ)": -33.9, "ωB97M-V in C-PCM": -42.7}, {"member": "Y(OH)₂(H₂O)–OSi(OH)₃", "ωB97M-V": -61.7, "PBE0-D3(BJ)": -49.0, "r²SCAN-D4": -62.4, "LC-ωPBE-D3(BJ)": -56.4, "ωB97M-V in C-PCM": -99.7}]}, {"quantity": "the free energy of the whole reaction with the neutral reagent, between separate molecules with no explicit water at 25 °C, in kJ/mol", "methods_and_checks": ["Each cluster is a free molecule, whose name gives the bond that breaks after a dash, or as atoms 1 and 2 of its SMILES, and one step's rate isn't a film's etch rate. The functionals' values are def2-TZVPD single points by PySCF 2.15.1, in SMD water unless another continuum is named, on B3LYP-D4's structures, which a learned potential proposed, and with B3LYP-D4's vibrations. Any CCSD(T) is Psi4 1.11's DLPNO, with MP2's correction to the basis limit and ωB97M-V's solvation. The separate reactants are the cluster alone, and the etchant with its waters, each at 1 mol/L but for water, which is pure.", "Against eight measured equilibria, ωB97M-V's net reactions are 28 kJ/mol (109%) too favourable for the four in which HF replaces a borate's OH, and 6 (47%) off on average for the rest.", "Against the NBS tables (Wagman et al., J. Phys. Chem. Ref. Data 11, Suppl. 2, 1982), ωB97M-V in SMD hydrates a lone HF 14 kJ/mol (43%) too weakly, and a water 4 kJ/mol (16%) too strongly, which by itself makes the side with HF too high."], "members": [{"member": "Al(OH)₂(H₂O)–OSi(OH)₃", "ωB97M-V": -40.3, "PBE0-D3(BJ)": -37.3, "r²SCAN-D4": -40.5, "LC-ωPBE-D3(BJ)": -38.7, "CCSD(T)": -40.1, "ωB97M-V in C-PCM": -31.5}, {"member": "Ga(OH)₂(H₂O)–OSi(OH)₃", "ωB97M-V": -30.7, "PBE0-D3(BJ)": -27.7, "r²SCAN-D4": -30.7, "LC-ωPBE-D3(BJ)": -29.7, "CCSD(T)": -27.5, "ωB97M-V in C-PCM": -22.4}, {"member": "In(OH)₂(H₂O)–OSi(OH)₃", "ωB97M-V": -30.1, "PBE0-D3(BJ)": -27.6, "r²SCAN-D4": -31.3, "LC-ωPBE-D3(BJ)": -30.6, "CCSD(T)": -26.1, "ωB97M-V in C-PCM": -22.4}, {"member": "Sc(OH)₂(H₂O)–OSi(OH)₃", "ωB97M-V": -47.8, "PBE0-D3(BJ)": -45.4, "r²SCAN-D4": -49.4, "LC-ωPBE-D3(BJ)": -49.5, "CCSD(T)": -42.9, "ωB97M-V in C-PCM": -39.5}, {"member": "Y(OH)₂(H₂O)–OSi(OH)₃", "ωB97M-V": -46.4, "PBE0-D3(BJ)": -44.0, "r²SCAN-D4": -46.4, "LC-ωPBE-D3(BJ)": -48.2, "CCSD(T)": -43.1, "ωB97M-V in C-PCM": -47.7}], "agreement": {"margin": 4.0, "all methods": {"on_each_member's_sign": {"agree": 5, "disagree": 0}, "on_each_pair's_order": {"agree": 6, "disagree": 0, "too_close_to_tell": 4}}, "PBE0-D3(BJ) against ωB97M-V": {"on_each_member's_sign": {"agree": 5, "disagree": 0}, "on_each_pair's_order": {"agree": 8, "disagree": 0, "too_close_to_tell": 2}, "mean_difference": 2.66, "mean_absolute_difference_as_percent_of_the_mean_size": 6.8, "mean_absolute_difference_in_changes_between_members_as_percent_of_their_mean_size": 3.5}, "r²SCAN-D4 against ωB97M-V": {"on_each_member's_sign": {"agree": 5, "disagree": 0}, "on_each_pair's_order": {"agree": 8, "disagree": 0, "too_close_to_tell": 2}, "mean_difference": -0.6, "mean_absolute_difference_as_percent_of_the_mean_size": 1.5, "mean_absolute_difference_in_changes_between_members_as_percent_of_their_mean_size": 8.6}, "LC-ωPBE-D3(BJ) against ωB97M-V": {"on_each_member's_sign": {"agree": 5, "disagree": 0}, "on_each_pair's_order": {"agree": 8, "disagree": 0, "too_close_to_tell": 2}, "mean_difference": -0.28, "mean_absolute_difference_as_percent_of_the_mean_size": 3.4, "mean_absolute_difference_in_changes_between_members_as_percent_of_their_mean_size": 18.6}, "CCSD(T) against ωB97M-V": {"on_each_member's_sign": {"agree": 5, "disagree": 0}, "on_each_pair's_order": {"agree": 6, "disagree": 0, "too_close_to_tell": 4}, "mean_difference": 3.12, "mean_absolute_difference_as_percent_of_the_mean_size": 8.0, "mean_absolute_difference_in_changes_between_members_as_percent_of_their_mean_size": 20.0}, "ωB97M-V in C-PCM against ωB97M-V": {"on_each_member's_sign": {"agree": 5, "disagree": 0}, "on_each_pair's_order": {"agree": 8, "disagree": 0, "too_close_to_tell": 2}, "mean_difference": 6.36, "mean_absolute_difference_as_percent_of_the_mean_size": 17.6, "mean_absolute_difference_in_changes_between_members_as_percent_of_their_mean_size": 40.7}}}]}